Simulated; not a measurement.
{"formula": "Pd6CuSe2", "space_group": "Fmmm", "property": "plasma frequency and Fermi velocity", "method": {"name": "r²SCAN", "program": "The DFT code and BoltzTraP2 26.3.1", "known_error": "In our tests on 28 metals, its plasma frequencies missed the measured ones by 13% in the median and were mostly too high, most of all in the magnets Fe and FeSn, at 1.7 and 2.6 times the measured."}, "notes": ["BoltzTraP2 interpolated the bands from 6422 irreducible k-points. The sums over the Fermi surface are at 300 K, without spin–orbit coupling. The plasma frequency is Drude's, unscreened. All electrons are taken to have one mean free path λ, which isn't calculated. Correlations that make electrons heavier are left out."], "structure": {"cell": {"a": 4.249, "b": 9.555, "c": 13.571}, "sites": [["Pd", "8h", 0, 0.3428, 0], ["Pd", "16m", 0, 0.1561, 0.163], ["Cu", "4a", 0, 0, 0], ["Se", "8i", 0, 0, 0.3516]], "relaxed_in": "r²SCAN", "starting_structure": "a calculated one from the Alexandria database"}, "values": {"plasma_frequency_eV": 3.59, "rms_fermi_velocity_1e5_m_per_s": 4.49, "resistivity_times_mean_free_path_1e-16_ohm_m2": 18.2, "lowest_plasma_frequency_eV": 2.5, "highest_plasma_frequency_eV": 4.12, "resistivity_times_mean_free_path_along_best_axis_1e-16_ohm_m2": 14.6, "resistivity_times_mean_free_path_along_worst_axis_1e-16_ohm_m2": 32.6}, "ground_state": {"method": "r²SCAN", "program": "dft", "energy_above_hull_meV_per_atom": 98, "magnetic_order": "none"}, "notes_on_the_results": {"notes": ["The plasma frequency is 4.12 eV along a, 3.93 along b and 2.50 along c, with a root mean square of 3.59. On their own k-mesh, these sums have 0.37 states per eV and atom at the Fermi level.", "The resistivity times λ is 14.6 × 10⁻¹⁶ Ω m² along a, 15.3 along b and 32.6 along c, with a harmonic mean of 18.2."]}, "run_times": {"this_property": ["r²SCAN single point with band energies (9 atoms, 324 k-points, bands at 121 k-points): 33 s on 4 vCPUs (Intel Xeon).", "r²SCAN single point with band energies, 14 runs (9 atoms, 324 k-points): from 8 s (bands at 313 k-points) to 24 s (bands at 320 k-points) on 16 vCPUs, summing to 3.6 min.", "BoltzTraP2, band interpolation and Boltzmann transport, 4 runs (9 atoms, 7 bands): from 3 s (121 irreducible k-points) to 22 s (2,106 irreducible k-points) on 4 vCPUs (AMD EPYC), summing to 35 s.", "BoltzTraP2, band interpolation and Boltzmann transport (9 atoms, 7 bands, 6,422 irreducible k-points): 2.7 min on 32 vCPUs (AMD EPYC).", "Together these used 2.5 vCPU-hours."]}}